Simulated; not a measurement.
{"formula": "Gd3Al5O12", "space_group": "Ia-3d", "property": "pair of antisites", "of": {"defect": "Al and Gd on each other's sites", "charge": 0}, "method": {"name": "r²SCAN supercell, relaxed in a fixed cell", "program": "dft", "known_error": "It wasn't checked against measurement; in seven tests a larger cell changed it by up to 0.34 eV, and may change it by more where the two atoms aren't neighbours or leave their sites."}, "notes": ["Two nearby atoms of unlike elements, from among Al and Gd, were exchanged in an antiferromagnetic supercell of 80 atoms that repeats every 10.5 Å, and all atoms were relaxed in the fixed cell.", "Only the neutral defect was calculated, though in a crystal with a gap a charged one may cost less.", "An element's sites are numbered in the order in which the structure lists them.", "The remaining notes are on the crystal's structure and ground state.", "The gap in r²SCAN is typically 20 to 30% too narrow, by our tests.", "r²SCAN can choose the wrong magnetic order, or give one to a crystal that really has none."], "caution": "The crystal's structure or ground state is in some doubt; see the notes after the results.", "values": {"energy_to_exchange_two_nearby_atoms_eV": 3.71}, "structure": {"cell": {"a": 12.107}, "sites": [["Gd", "24c", 0.125, 0, 0.25], ["Al", "16a", 0, 0, 0], ["Al", "24d", 0.375, 0, 0.25], ["O", "96h", 0.0317, 0.049, 0.6483]], "relaxed_in": "r²SCAN", "starting_structure": "a calculated one from the Materials Project"}, "ground_state": {"method": "r²SCAN", "program": "dft", "energy_above_hull_meV_per_atom": 0, "magnetic_order": "antiferromagnetic", "kind_of_order_is_decided_in_this_method": false}, "notes_on_the_results": {"notes": ["The cheapest pair is Al1–Gd (3.38 Å), whose exchange takes 3.71 eV.", "The mean distance to the atoms that were nearest to each site goes from 1.93 to 2.23 Å with Gd on Al1's site (6 O) and from 2.41 to 2.39 Å with Al on Gd's site (8 O, which end at 1.86 to 3.44 Å). The distances that shorten by 0.4 Å or more, to under 3.6 Å, are 2 Al–O from 2.48 to 1.87 Å, 2 Al–O from 2.34 to 1.93 Å, 2 Al–Al from 3.38 to 2.95 Å, 1 Al–Al from 3.71 to 3.03 Å, 1 Al–Al from 3.71 to 3.19 Å, 1 Al–O from 3.83 to 3.13 Å and 3 more, which may include new bonds. One Al atom moves by 0.8 Å.", "The exchanged atoms' moments: Gd +6.8 μB, against +6.9 on its own site. Each is counted in a sphere whose size follows the atom's shortest bond, so part of a change can come from that. The crystal's gap in r²SCAN is 4.81 eV, and the swap leaves no level deep in it, and no free electrons or holes. Its filled levels lie up to about 0.2 eV above the valence band.", "A learned potential (PET-OMat) gave DFT its first guesses. It also pushed the atoms around this pair to look for other minima, and the lowest that it reached in that way led DFT to a higher form. Also relaxed: another Al1–Gd (3.38 Å) from its first guess, at the same energy; a third Al1–Gd (3.38 Å), at the same energy; a fourth Al1–Gd (3.38 Å) from its first guess, at the same energy; Al1–Gd (3.38 Å) from a pushed guess, 0.14 eV higher; another Al1–Gd (3.38 Å) from a pushed guess, 0.14 eV higher; a fourth Al1–Gd (3.38 Å) from a pushed guess, 0.14 eV higher; Al2–Gd (3.03 Å), 0.40 eV higher; another Al2–Gd (3.03 Å), 0.85 eV higher; a third Al2–Gd (3.03 Å), 0.85 eV higher; Al2–Gd (3.71 Å), 1.12 eV higher; another Al2–Gd (3.71 Å), 1.12 eV higher; a third Al2–Gd (3.71 Å), 1.12 eV higher.", "The remaining notes are on the crystal's structure and ground state.", "The magnetic order is undecided, since the lowest states are too close to rank with confidence.", "The gap depends on the order: in r²SCAN and on the same k-points, another state, with a net moment of 7.0 μB per formula unit, has a gap that is 0.13 eV narrower."]}, "run_times": {"this_property": ["The learned potential PET-OMat, relaxations of a supercell with an antisite pair (80 atoms, 10 defect positions): 2.0 min on 16 vCPUs (AMD EPYC).", "r²SCAN relaxation in a fixed cell, 14 runs (80 atoms, 2×2×2 k-mesh, spin-polarised): from 42 s to 79 s (both of those: 5 steps) on 16 vCPUs (AMD EPYC), summing to 14 min.", "r²SCAN single point, 22 runs (80 atoms, spin-polarised): from 18 s (2×2×2 k-mesh) to 1.9 min (3×3×3 k-mesh) on 16 vCPUs (AMD EPYC), summing to 22 min.", "Together these used 10 vCPU-hours.", "Its runs, timed or not, include those on the perfect crystal."]}}